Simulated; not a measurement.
{"formula": "FeNi2", "space_group": "I4_1/amd", "property": "orbital make-up of the electronic states", "method": {"name": "r²SCAN, with Löwdin's projections of the states", "program": "our DFT code", "known_error": "In our tests on 61 crystals, our DFT code and VASP agreed within 0.05 eV on a centre and 1 point on a share nine times in ten, but another choice of orbitals often changes a share by 10 to 60% of itself, and typically moves a centre by 0.1 eV, or by 0.3 for an early metal's d and 0.7 for a metal's p."}, "notes": ["Our DFT code projects the states on free atoms' orbitals, made orthogonal by Löwdin's method, and our own script averages over energy, so counts and shares are approximate.", "A shell's centre is the mean energy of the middle 80% of its filled states, over all its element's atoms, and its marks are the means around their 10% and 90% points. Its count includes its share of the bonds, so a formally empty shell has one too.", "Energies are from the Fermi level, and states are counted down to −12 eV. A shell may have gaps between its marks, so its centre is a mean and needn't be a level. Weight in a distant band can pull a mark far out, and the centre too.", "Densities of states are of both spins, and are converged to about 5%, except beside narrow peaks and in dips. Those at the Fermi level are averaged over about 0.1 eV, so beside a steep edge they take in its tail.", "The rest of the states lies in shells that aren't named, such as most elements' outer s, or in no orbital, as between the atoms. Most metals' empty p shells aren't projected on, so their neighbours' counts and shares take in part of that weight.", "The remaining notes are on the crystal's structure and ground state.", "r²SCAN puts the magnetic metals Cr, Fe and Co too low in energy beside many of their compounds, so one that has been made can seem unstable, most of all where that element is among its competing phases.", "r²SCAN can give a metal moments that are too large, or that the real one lacks, and can choose the wrong order."], "values": {"filled_shells": {"Fe 3d": {"electrons_per_atom": 6.6, "centre_eV": -3.44, "lower_mark_eV": -5.3, "upper_mark_eV": -1.2}, "Ni 3d": {"electrons_per_atom": 8.8, "centre_eV": -2.49, "lower_mark_eV": -4.4, "upper_mark_eV": -1.1}}, "states_at_the_fermi_level_per_eV_per_atom": 0.95, "mean_states_per_eV_per_atom_in_ranges_from_the_fermi_level": {"−1.5 to 0 eV": 1.16, "−0.3 to 0 eV": 0.6, "0 to 0.3 eV": 0.75, "0 to 1.5 eV": 0.91}, "shares_at_the_fermi_level_percent": {"Ni 3d": 47, "Fe 3d": 42, "the rest": 11}, "states_at_the_fermi_level_per_eV_per_atom_of_its_element": {"Fe 3d": 1.2, "Ni 3d": 0.67}}, "structure": {"origin_choice": 2, "cell": {"a": 3.523, "c": 21.236}, "sites": [["Fe", "8e", 0, 0.25, 0.2932], ["Ni", "8e", 0, 0.25, 0.125], ["Ni", "8e", 0, 0.25, 0.7921]], "relaxed_in": "r²SCAN", "starting_structure": "a calculated one from the Alexandria database"}, "ground_state": {"method": "r²SCAN", "program": "our DFT code", "energy_above_hull_meV_per_atom": 15, "magnetic_order": "ferromagnetic"}, "notes_on_the_results": {"notes": ["Within 1.5 eV of the Fermi level the density of states, per eV and atom and averaged over about 0.1 eV, is highest (3.37) at the lower end of that range. Within 1.5 eV of the Fermi level it is lowest (0.36) at −0.25 eV."]}, "run_times": {"this_property": ["Our DFT code, r²SCAN single point with density of states (12 atoms, 10×10×10 k-mesh, 19×19×19 k-mesh for the density of states, spin-polarised): 1.9 min on 16 vCPUs (AMD EPYC)."]}}